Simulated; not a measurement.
{"formula": "Ga2SnI6", "space_group": "R3", "property": "one free layer's structure and bands, and the energy to peel it off the crystal", "method": {"name": "r²SCAN+rVV10, with HSE06 for the gap that is marked so", "program": "dft", "known_error": "In our tests its exfoliation energies lay within the wide scatter of measurements for three crystals and 35% under the one measurement for a fourth, the gaps of 11 monolayers were on average a fifth narrower than tunnelling spectra give on a substrate (which itself narrows them), and the ionisation energies of three dichalcogenides were within 0.15 eV of the usual values on a substrate, so that with the narrow gaps their affinities came out 0.4 to 0.6 eV too large, while wide-gap BN's ionisation energy was 1.5 eV too small. Those tests were all without HSE06."}, "notes": ["Here k is in the reciprocal vectors of the layer's cell.", "The layer's other figures leave out spin–orbit coupling.", "The shortest contact between the crystal's layers is I–I.", "The layer was relaxed with about 14 Å of vacuum between its images, keeping its symmetry, and wasn't tested for distortions or unstable vibrations. Its cell is converged to about 0.3% by its stress, with any steps made between relaxations in fixed cells.", "The space group and the ground state are the bulk crystal's, as are the sizes of the errors in the later notes, though their warnings about the method hold for the layer too.", "The remaining notes are on the crystal's structure and ground state.", "The gap of a halide in r²SCAN+rVV10 is typically 25 to 35% too narrow, by our tests.", "With spin–orbit coupling a gap in r²SCAN+rVV10 is usually too narrow, so it needn't be nearer the real one than the gap without."], "caution": "Some of these results are doubtful; see the notes after them.", "structure": {"free_layer": {"layer_group_in_its_standard_setting": "p312", "cell": {"a": 7.36, "b": 7.36, "gamma": 120.0}, "columns": ["element", "x", "y", "height_Å"], "atoms": [["Ga", 0.0, 0.0, -1.191], ["Ga", 0.0, 0.0, 1.191], ["Sn", 0.3333, 0.6667, 0.0], ["I", 0.0053, 0.3342, -2.113], ["I", 0.3288, 0.9947, -2.113], ["I", 0.6658, 0.6712, -2.113], ["I", 0.0053, 0.6712, 2.113], ["I", 0.3288, 0.3342, 2.113], ["I", 0.6658, 0.9947, 2.113]], "relaxed_in": "r²SCAN+rVV10"}, "bulk_crystal": {"cell": {"a": 7.348, "c": 23.027}, "sites": [["Ga", "3a", 0, 0, 0], ["Ga", "3a", 0, 0, 0.1035], ["Sn", "3a", 0, 0, 0.3846], ["I", "9b", 0.0004, 0.333, 0.9604], ["I", "9b", 0.0024, 0.6676, 0.1426]], "relaxed_in": "r²SCAN+rVV10", "starting_structure": "a calculated one from the Alexandria database"}}, "values": {"exfoliation_energy_meV_per_Å2": 11.6, "exfoliation_energy_meV_per_atom": 60, "layer_band_gap_eV": 2.59, "layer_gap_is_direct": false, "layer_least_direct_gap_eV": 2.81, "layer_valence_top_at": "a point near k = (0.22, 0.02)", "layer_conduction_bottom_at": "K", "layer_band_gap_hse06_eV": 3.05, "layer_band_gap_with_spin_orbit_eV": 2.39, "layer_ionisation_energy_eV": 6.16, "layer_electron_affinity_eV": 3.56, "layer_magnetic_order": "none", "layer_thickness_between_outermost_nuclei_Å": 4.23, "layer_strain_when_freed_percent": 0.2, "layer_spacing_in_the_crystal_Å": 7.68, "shortest_contact_between_layers_Å": 4.25}, "ground_state": {"method": "r²SCAN+rVV10", "program": "dft", "energy_above_hull_meV_per_atom": 0, "magnetic_order": "none"}, "notes_on_the_results": {"notes": ["Where the edges lie is less sure than the gap, since other valleys may come close.", "In HSE06, by the DFT code, at the same positions and without spin–orbit coupling, the layer's gap is 3.05 eV, indirect by 0.18 eV. The crystal's gap in HSE06 is 2.63 eV.", "In the DFT code's r²SCAN+rVV10, the layer's gap is 2.39 eV with spin–orbit coupling and 2.59 eV without."]}, "run_times": {"this_property": ["r²SCAN+rVV10 single point, 8 runs (9 atoms): from 10 s to 27 s (both of those: 36 k-points) on 4 vCPUs (Intel Xeon), summing to 2.6 min.", "r²SCAN+rVV10 relaxation in a fixed cell, 3 runs (9 atoms, 9 k-points, cell with vacuum): from 26 s to 34 s (both of those: 5 steps) on 4 vCPUs (Intel Xeon), summing to 91 s.", "r²SCAN+rVV10 single point with band energies, 4 runs (9 atoms, 9 k-points, cell with vacuum): from 14 s to 26 s (both of those: bands at 32 k-points) on 16 vCPUs, summing to 85 s.", "HSE06 single point with band energies (9 atoms, 12 k-points, bands at 4 k-points, cell with vacuum): 64 s on 32 vCPUs (Intel Xeon).", "HSE06 single point with band energies (9 atoms, 25 k-points, bands at 3 k-points): 26 s on 16 vCPUs (AMD EPYC).", "r²SCAN+rVV10+SOC single point with band energies, 2 runs (9 atoms, 12 k-points, cell with vacuum): 21 s (bands at 11 k-points) and 38 s (with a search for the band edges over many further k-points) on 16 vCPUs.", "Together these used 96 vCPU-minutes."]}}